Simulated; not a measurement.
{"formula": "Cu5Ga4", "space_group": "P-1", "property": "Bader charges", "method": {"name": "r²SCAN, with Bader's analysis of the density", "program": "our DFT code", "known_error": "In our tests on over 100 crystals, our DFT code's and VASP's mean charges of an element differed by 0.01 e in the median, and by about 0.3 e at most, in perchlorates, where our DFT code's match a calculation with all the electrons."}, "notes": ["A Bader charge is not an oxidation state: in a salt it's usually smaller, and in an alloy it also counts how the atoms share the space.", "Our own script averages the atoms' charges, and gives any maximum of the density on a bond between two like atoms of a non-metal or metalloid to those atoms.", "Electrons between the atoms, as in an electride, count as an atom's unless the density has a maximum there.", "The remaining notes are on the crystal's structure and ground state.", "The crystal's structure is within 0.1 Å of space group C2/m."], "values": {"mean_charges_e": {"Cu": -0.1, "Ga": 0.12}, "mean_basin_volumes_Å3": {"Cu": 12.5, "Ga": 13.8}}, "structure": {"cell": {"a": 3.678, "b": 4.737, "c": 7.796, "alpha": 96.85, "beta": 103.2, "gamma": 113.6}, "sites": [["Cu", "1a", 0, 0, 0], ["Cu", "2i", 0.1136, 0.78, 0.448], ["Cu", "2i", 0.2237, 0.5576, 0.8869], ["Ga", "2i", 0.3298, 0.3282, 0.331], ["Ga", "2i", 0.4597, 0.1297, 0.7864]], "relaxed_in": "r²SCAN", "starting_structure": "a calculated one from the Alexandria database"}, "ground_state": {"method": "r²SCAN", "program": "our DFT code", "energy_above_hull_meV_per_atom": 96, "magnetic_order": "none"}, "run_times": {"this_property": ["Our DFT code, r²SCAN single point with Bader charges (9 atoms, 880 k-points): 33 s on 16 vCPUs (AMD EPYC)."]}}